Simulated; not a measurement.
{"material": "amorphous Al₇₀Zr₂₄Si₆ oxynitride with 50% N", "nominal_atomic_percent": {"Al": 30.17, "N": 28.45, "O": 28.45, "Si": 2.59, "Zr": 10.34}, "how_its_cells_were_made": "The learned potential PET-MAD-S 1.6 cooled 6 melts of about 101 atoms (starting temperature 3400 to 4100 K) at 76 to 89 K/ps, with its pressure corrected to DFT's, to 45% of their starting temperature, and then to 300 K in a few ps. VASP, in r²SCAN+rVV10 without spin, then relaxed each glass's atoms and volume at 0 K. Springs kept the hot anions from pairing. So fast a quench leaves more disorder than a real glass has, and the composition may really crystallise or unmix.", "cell": "Number 5 of 6. One cell's values scatter about the glass's.", "atoms_in_the_cell": {"Al": 31, "N": 29, "O": 29, "Si": 3, "Zr": 10}, "structure": {"method": "A learned potential's quench, last relaxed in r²SCAN+rVV10 by our DFT code.", "cubic_cell_side_angstrom": 10.619, "positions_angstrom": {"Al": [[0.88, 0.94, 5.69], [3.87, 2.7, 1.6], [5.15, 8.83, 4.89], [9.76, 4.5, 2.32], [2.13, 6.59, 8.23], [6.83, 5.0, 7.99], [7.27, 7.72, 6.14], [1.11, 2.18, 2.88], [0.32, 10.38, 0.71], [2.82, 1.37, 9.54], [2.28, 8.57, 5.52], [4.37, 0.45, 6.75], [1.76, 4.95, 1.82], [6.25, 2.38, 6.28], [7.74, 9.09, 3.22], [3.22, 7.29, 10.5], [3.12, 7.65, 2.94], [9.74, 9.73, 5.45], [4.53, 5.15, 1.82], [5.2, 9.76, 9.36], [9.51, 0.98, 3.05], [0.16, 7.83, 10.07], [7.8, 10.29, 0.73], [8.69, 6.2, 4.15], [3.28, 0.21, 3.91], [6.56, 1.06, 3.38], [6.36, 3.8, 3.58], [9.8, 4.62, 10.17], [4.0, 4.29, 9.2], [10.23, 1.08, 9.1], [3.51, 3.04, 4.68]], "N": [[7.35, 7.41, 4.26], [0.66, 5.62, 7.66], [0.25, 8.6, 1.06], [1.73, 7.53, 4.1], [3.75, 10.61, 8.43], [3.57, 1.19, 0.59], [2.69, 7.08, 6.56], [5.06, 4.78, 7.67], [7.59, 3.39, 7.17], [7.98, 0.24, 2.46], [3.04, 6.35, 1.55], [9.76, 0.91, 4.94], [6.97, 2.34, 4.65], [1.19, 0.39, 9.86], [4.4, 3.71, 3.15], [8.34, 9.16, 6.51], [0.75, 1.29, 7.5], [4.61, 3.97, 0.36], [1.89, 7.98, 9.43], [2.17, 1.64, 4.36], [9.76, 3.02, 9.09], [9.99, 2.81, 3.05], [6.27, 5.72, 2.11], [2.68, 3.07, 8.82], [0.9, 9.65, 6.06], [3.73, 9.88, 5.43], [4.66, 7.42, 3.82], [9.22, 6.37, 2.38], [9.47, 6.45, 9.78]], "O": [[8.26, 4.52, 3.94], [7.72, 6.36, 7.2], [0.22, 3.73, 5.8], [3.09, 9.47, 2.67], [5.9, 5.24, 4.76], [6.62, 2.63, 2.14], [0.48, 0.61, 2.24], [8.56, 0.87, 8.05], [10.27, 8.71, 8.53], [4.73, 0.89, 3.05], [6.26, 0.61, 6.9], [6.36, 9.87, 4.12], [3.32, 5.92, 9.37], [0.4, 4.76, 0.78], [2.15, 3.21, 1.9], [4.46, 2.13, 6.0], [9.31, 0.2, 10.53], [9.87, 6.56, 5.43], [9.48, 8.99, 3.83], [6.99, 5.29, 9.76], [8.59, 4.35, 0.89], [7.61, 8.53, 1.38], [6.14, 10.56, 0.14], [4.42, 8.62, 10.57], [5.55, 7.85, 6.34], [0.77, 5.23, 3.28], [2.94, 4.53, 5.49], [6.72, 9.36, 8.59], [7.1, 2.32, 9.61]], "Si": [[7.51, 10.26, 7.51], [8.22, 2.52, 8.46], [6.04, 6.5, 3.63]], "Zr": [[4.44, 5.93, 6.17], [0.09, 7.72, 2.82], [6.68, 3.59, 0.42], [9.67, 6.95, 7.69], [0.96, 3.35, 7.76], [1.21, 5.72, 5.38], [1.56, 9.78, 8.2], [4.48, 10.32, 1.35], [9.09, 2.93, 5.03], [7.92, 6.57, 0.77]]}}, "density": {"method": "The volume that VASP's r²SCAN+rVV10 gave after the learned potential's quench.", "known_error": "It was 4% from the measured density (root mean square) in 45 oxide glasses and dense films.", "g_per_cm3": 3.75}, "thermal_conductivity": {"method": "Calculated by the harmonic theory of Allen and Feldman, in r²SCAN+rVV10 without spin, by our plane-wave PAW DFT code. That relaxed the cell's atoms again at its volume, to 0.003 eV/Å, and found its force constants by perturbation theory, at 500 eV and Γ. They were interpolated to 4×4×4 wavevectors, with the long-ranged forces of the Born charges. A mode's diffusivity sums its couplings to the others by the heat flux, and we gave that sum's delta function a Gaussian's standard deviation of 1.5 meV, which is four spacings of the lower half of the modes. The modes have Bose–Einstein statistics, and the structure is frozen at every temperature. Anharmonicity, the long free paths of sound waves, any electrons' heat and a film's interfaces are left out.", "known_error": "It usually reads low, and it failed its check on films. For about 55 bulk oxide glasses at room temperature, it gave a median 0.8 of the measured value, and 0.65 to 1.1 for eight in ten. About a quarter of those were measured as diffusivities, which we multiplied by our own heat capacities. For 19 oxide and nitride films the median was 0.8 too, but that range was 0.5 to 1.6, and it predicted the changes between one laboratory's films no better than assuming none. In–Zn and In–Ga–Zn oxides read 0.45 to 0.75, and no oxide of Hf or Zr could be checked. Other temperatures are nearly unchecked, and the cold values can be much lower still, as Si₃N₄'s was at 100 K.", "cautions": ["Some of these results are doubtful; see the notes after them."], "at_300_k_w_per_m_k": 1.13, "along_x_y_and_z_at_300_k_w_per_m_k": [1.14, 1.17, 1.08], "by_temperature_w_per_m_k": {"100 K": 0.447, "150 K": 0.693, "200 K": 0.884, "250 K": 1.03, "300 K": 1.13, "400 K": 1.26, "500 K": 1.34, "600 K": 1.39}, "notes_on_the_results": {"cautions": ["In this cell, halving or doubling the Gaussian changes the value at 100 K by 12%."]}}, "dielectric_response": {"method": "Perturbation theory in r²SCAN+rVV10 by our DFT code, on a shifted 2×2×2 mesh, with the ions' part from the harmonic modes at Γ. One soft mode can dominate that part in a cell.", "known_error": "These weren't themselves checked against measurements. In 356 oxide cells both constants were a median 2% above those of a method in VASP, whose static constant erred by about 25% against measured oxides. That one was 1.6 to 1.8 times too high for five of nine films with much La or Zr, and only 0.4 to 0.6 of the four highest measured constants, those of Nb₂O₅, SrTa₂O₆, LaLuO₃ and a bismuth borate.", "electronic_dielectric_constant": 4.21, "static_dielectric_constant": 12.4, "mean_born_charges_e": {"Al": 2.74, "N": -2.59, "O": -2.24, "Si": 3.22, "Zr": 4.55}}, "run_times": ["r²SCAN+rVV10 relaxation, perturbation theory with a field and Allen–Feldman sums in our DFT code (102 atoms): 385 s on 16 vCPUs (AMD EPYC)."]}